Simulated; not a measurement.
{"formula": "YGaGe", "space_group": "Cc", "property": "Bader charges", "method": {"name": "r²SCAN, with Bader's analysis of the density", "program": "our DFT code", "known_error": "In our tests on over 100 crystals, our DFT code's and VASP's mean charges of an element differed by 0.01 e in the median, and by about 0.3 e at most, in perchlorates, where our DFT code's match a calculation with all the electrons."}, "notes": ["A Bader charge is not an oxidation state: in a salt it's usually smaller, and in an alloy it also counts how the atoms share the space.", "Our own script averages the atoms' charges, and gives any maximum of the density on a bond between two like atoms of a non-metal or metalloid to those atoms.", "Electrons between the atoms, as in an electride, count as an atom's unless the density has a maximum there."], "values": {"mean_charges_e": {"Y": 1.61, "Ga": -0.48, "Ge": -1.13}, "mean_basin_volumes_Å3": {"Y": 16.7, "Ga": 20.6, "Ge": 25.0}}, "structure": {"cell": {"a": 5.914, "b": 5.889, "c": 7.711, "beta": 112.08}, "sites": [["Y", "4a", 0, 0.1144, 0], ["Ga", "4a", 0.1154, 0.4131, 0.6662], ["Ge", "4a", 0.3875, 0.1039, 0.8333]], "relaxed_in": "r²SCAN", "starting_structure": "a calculated one from the Alexandria database"}, "ground_state": {"method": "r²SCAN", "program": "our DFT code", "energy_above_hull_meV_per_atom": 19, "magnetic_order": "none"}, "run_times": {"this_property": ["Our DFT code, r²SCAN single point with Bader charges (6 atoms, 700 k-points): 54 s on 4 vCPUs (Intel Xeon)."]}}